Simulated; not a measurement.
{"formula": "PdCu5Au2", "space_group": "I4/mmm", "property": "optical response and colour of a metal", "method": {"name": "r²SCAN", "program": "dft", "known_error": "In our tests on 21 metals, its reflectance near 633 nm missed the measured one by 4 percentage points in the median, but by 19 to 28 in copper, TiN and AuAl₂, and in an earlier test by 38 in VN."}, "notes": ["The spectrum is that of independent particles, without local fields or spin–orbit coupling. The free electrons' damping isn't calculated, but taken as 0.1 eV. The transitions between bands are smeared by 0.1 eV, and their lifetimes, which would smooth peaks and dips, are left out.", "A reflectance is a flat surface's at normal incidence, and the colour is that of its mirror reflection in daylight. They and ε are means over polarisations. The film is free-standing and has that mean ε, and the sunlight is AM1.5G. The sphere is far smaller than the wavelength, and a value for a range is a mean over photon energy.", "r²SCAN puts the filled d bands of Cu and Au too high, so any transitions from them begin too low, in a true metal by some tenths of an eV.", "The lowest plasmon is taken as the first energy at which ε₁ rises through zero with an ε₂ under 2, or under 5 if that zero is sharp."], "values": {"unscreened_plasma_energy_of_free_electrons_eV": 7.1, "least_unscreened_plasma_energy_over_polarisations_eV": 6.76, "polarisation_of_plasmon_and_onset": "along c", "lowest_plasmon_eV": null, "interband_onset_eV": null, "reflectance_percent": {"450 nm": 56, "550 nm": 66, "633 nm": 69, "650 nm": 70}, "permittivity_at_633_nm": {"ε1": -12, "ε2": 14}, "interband_ε2": {"0.5 eV": 36, "0.75 eV": 32, "1 eV": 32, "1.25 eV": 20, "1.5 eV": 16, "2 eV": 13, "3 eV": 7.9, "5 eV": 4.8}, "plasmonic_quality_−ε1/ε2_at_633_nm": 0.86, "colour_CIELAB": {"L*": 85, "a*": 0, "b*": 8, "C*": 8}, "sunlight_absorbed_by_an_opaque_piece_percent": 27, "daylight_through_a_10_nm_film_percent": 31, "width_of_hyperbolic_range_eV": 0.0, "absorption_of_a_small_sphere_in_water_um2_per_um3": {"400 to 700 nm": 23, "700 to 1350 nm": 3.6}, "mean_interband_ε2_from_800_to_2500_nm": 27}, "structure": {"cell": {"a": 5.46, "c": 7.226}, "sites": [["Pd", "2a", 0, 0, 0], ["Cu", "2b", 0, 0, 0.5], ["Cu", "8f", 0.25, 0.25, 0.25], ["Au", "4c", 0, 0.5, 0]], "relaxed_in": "r²SCAN", "starting_structure": "a calculated one from the Alexandria database"}, "ground_state": {"method": "r²SCAN", "program": "dft", "energy_above_hull_meV_per_atom": 10, "magnetic_order": "none"}, "notes_on_the_results": {"notes": ["The free electrons' plasma energy is 7.10 eV (6.8 across c and 7.8 along c). The plasmon is given for light polarised along c, where the crystal conducts best. That polarisation's ε₁ first rises through zero at 7.13 eV, but with an ε₂ of 3.6 that is too damped to count as a plasmon. With such a loss a zero counts only if its width is under a fifth of its energy, and this one's width is more than that energy. That polarisation has no plasmon up to 24 eV.", "For light polarised along c, the ε₂ of the transitions between bands is already over 1 at 0.3 eV, the lowest energy that is looked at, so no onset is given.", "The absorption of a small sphere of it in water has no strong, clear peak between 0.5 and 5 eV, but rises to 88 μm² per μm³ by 5 eV. The sphere's plasmon needs ε₁ near −3.5 and a small ε₂.", "From 7.14 eV to 7.47 eV, ε₁ is negative for one polarisation and positive for another. But to count as hyperbolic it has to be larger in size than ε₂ in both, and no such range is 0.05 eV wide. Within that stretch it comes nearest at 7.20 eV, where ε is −0.07 + 3.5i across c and 0.02 + 3.6i along c."]}, "run_times": {"this_property": ["r²SCAN single point with independent-particle optics (8 atoms, 8×8×8 k-mesh, 117 bands, k·p interpolation between the k-points): 97 s on 4 vCPUs (AMD EPYC)."]}}